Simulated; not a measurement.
{"formula": "Sr3Ga3SbSi2O14", "space_group": "P321", "property": "point defect", "of": {"defect": "Ge on Sb's site"}, "method": {"name": "DD-RSH-CAM supercell at one k-point, with the atoms held where r²SCAN left them after a search in PBEsol, and corrected for its size", "program": "VASP 6.6.1, with our DFT code for the band gap and the permittivities, and pydefect 0.10.1 for the correction", "known_error": "Four deep acceptors' levels were 0.4 to 1.2 eV deeper than measured."}, "notes": ["Charges from +3 to −1 were calculated, in a supercell of 69 atoms whose images lie 9.7 Å apart. There, at one mean-value k-point, away from Γ, VASP relaxed 19 defect structures with PBEsol, and then, with r²SCAN, the best at each charge that the defect held. A relaxation stops, often at its first step in the second functional, once it is predicted to gain under 4 meV more in the first or 8 meV in the second, and that gain is counted. One that runs out of steps may have up to 50 meV left. The size correction (after Kumagai and Oba) uses a static permittivity of 10.7 to 16.2 by axis.", "VASP then ran DD-RSH-CAM on three of the defect's structures and on the perfect cell, with the atoms held. Those are the states that were stable in r²SCAN or might become so, and the hybrid hasn't tested any other charge. The valence-band top is the perfect cell's highest level, moved by r²SCAN's step from its k-point to the true top, and the gap of 7.6 eV is DD-RSH-CAM's by our DFT code. These values leave out spin–orbit coupling, which hardly changes the ground state's gap. DD-RSH-CAM's share of exact exchange falls from 100% at short range to 32% at long range, which is the inverse of the crystal's electronic permittivity, and is half way between at 0.3 Å.", "No charge more negative than −1 was calculated, so any level at which this Ge takes electrons into its own s shell is missing. Only the nearest neighbours are listed, so longer bonds may be left out.", "In our tests on nine oxides of Zn, Cd or main-group metals, DD-RSH-CAM's gap was always wider than the measured one, by 0.7 eV on average. So this gap may be too wide, and levels may lie nearer one edge or both than is given.", "The remaining notes are on the crystal's structure and ground state.", "The gap in r²SCAN is typically 20 to 30% too narrow, by our tests."], "caution": "Some of these results are doubtful; see the notes after them.", "values": {"host_band_gap_eV": 7.6, "stable_charges": [0, -1], "further_charges_may_be_stable": true, "transition_levels": [{"charges": "0/-1", "above_valence_band_eV": 2.85, "below_conduction_band_eV": 4.74}]}, "structure": {"cell": {"a": 8.286, "c": 5.091}, "sites": [["Sr", "3e", 0.4324, 0, 0], ["Ga", "3f", 0.7493, 0, 0.5], ["Sb", "1a", 0, 0, 0], ["Si", "2d", "1/3", "2/3", 0.4674], ["O", "2d", "1/3", "2/3", 0.7812], ["O", "6g", 0.094, 0.2223, 0.7711], ["O", "6g", 0.1681, 0.6952, 0.3348]], "relaxed_in": "r²SCAN", "starting_structure": "a calculated one from the Materials Cloud three-dimensional crystals database, as copied in the data set Massive Atomic Diversity"}, "ground_state": {"method": "r²SCAN", "program": "our DFT code", "energy_above_hull_meV_per_atom": 0, "magnetic_order": "none"}, "notes_on_the_results": {"notes": ["As the Fermi level rises through the gap, the defect's charge goes from 0 to −1. (0/−1) lies 2.85 eV above the valence-band top and 4.74 eV below the conduction-band bottom. No positive state was found to be stable in the gap (but no starting structure put a second hole into the first one's distortion).", "Counting from the valence-band top, the study from r²SCAN's energies, in HSE06's gap of 5.5 eV, has (0/−1) at 1.85 eV. That puts (0/−1) 3.66 eV below HSE06's conduction-band bottom. That study's energy at a charge of 0 isn't plain r²SCAN's, whose self-interaction tends to spread a carrier. The trapped hole's energy is taken from its orbital, as calculated in the same structure without that carrier.", "At a charge of −1, it has 6 O at 1.91 Å, where Sb had 6 O at 1.98 Å. At a charge of 0, with one unpaired electron and 90% of the atoms' spin on two O, it has 6 O at 1.85 to 1.96 Å, where Sb had 6 O at 1.98 Å.", "At a charge of 0, DD-RSH-CAM leaves a force of 0.8 eV/Å, net of any in the perfect cell, on an atom, so that state might gain up to some tenths of an eV by relaxing. With self-interaction taken out, the study in r²SCAN traps a hole 1.85 eV from the valence-band top, at a charge of 0. Methods can differ by half an eV or more on such a carrier, even on one structure.", "At a charge of +1, r²SCAN's own state would be stable. It is left out, since this method can't put a further hole's energy on the same footing as the trapped first one's, so the defect may well turn positive."]}, "run_times": {"this_property": ["Our DFT code, r²SCAN DFPT permittivity and Born charges with their ground state (23 atoms, 36 k-points, further k-points of its own for the field's response): 16 s on 16 vCPUs (AMD EPYC).", "Our DFT code, RPA@r²SCAN dielectric matrix at one q-point with its ground state (23 atoms, 2 k-points, 1,263 empty bands, 150 eV screening cutoff): 42 s on 16 vCPUs (AMD EPYC).", "Our DFT code, DD-RSH-CAM single point (23 atoms, 36 k-points): 74 s on 16 vCPUs (AMD EPYC).", "Our DFT code, DD-RSH-CAM's screened stand-in single point with band energies, 2 runs (23 atoms, 36 k-points): 94 s (bands at 1 k-point) and 2.0 min (bands at 2 k-points) on 16 vCPUs (AMD EPYC).", "Our DFT code, r²SCAN single point (23 atoms, 36 k-points): 17 s on 4 vCPUs (AMD EPYC).", "Our DFT code, HSE06 single point with band energies (23 atoms, 36 k-points, bands at 2 k-points): 90 s on 16 vCPUs (AMD EPYC).", "Our DFT code, r²SCAN single point with band energies (23 atoms, 72 k-points, bands at 4 k-points): 17 s on 4 vCPUs (AMD EPYC).", "Our DFT code, r²SCAN DFPT Γ-point phonons, permittivity and Born charges with their ground state (23 atoms, 36 k-points, further k-points of its own for the field's response): 61 s on 16 vCPUs (AMD EPYC).", "pydefect, finite-size charge corrections, 27 runs: 2 to 3 s each on 4 vCPUs, summing to 55 s.", "Its runs, timed or not, include those on the perfect crystal, and the semilocal search for the defect's structures."]}}